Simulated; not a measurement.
{"formula": "La3AlS6", "space_group": "Cmc2_1", "property": "large polarons", "method": {"name": "r²SCAN+rVV10, by Fröhlich's model and Feynman's solution of it, from the band masses, the Born charges and the vibrations at Γ, with the response to a field in r²SCAN", "program": "dft", "known_error": "In our tests on six simple semiconductors and halides, the electrons' coupling lay within 20% of the value that follows from measurements in five (listed by Devreese, arXiv:cond-mat/0004497) and was half of it in CuCl (whose measured phonon we took from memory), and holes, edges of d or f bands and compounds of Pb, Bi or Po weren't tested."}, "notes": ["Masses are in electron masses, at the polar phonons' energy from each band edge, and α is the Fröhlich coupling. The model leaves out short-range forces, which can trap a carrier whatever its α.", "Here k is in the reciprocal vectors of the cell that is given.", "The remaining notes are on the crystal's structure and ground state.", "The gap in r²SCAN+rVV10 is typically 20 to 30% too narrow, by our tests."], "structure": {"cell": {"a": 11.137, "b": 13.865, "c": 6.699}, "sites": [["La", "4a", 0, 0.1043, 0], ["La", "8b", 0.1857, 0.3983, 0.07], ["Al", "4a", 0, 0.3037, 0.6166], ["S", "4a", 0, 0.2841, 0.2827], ["S", "4a", 0, 0.4567, 0.744], ["S", "8b", 0.1596, 0.2391, 0.7747], ["S", "8b", 0.1606, 0.0219, 0.2862]], "relaxed_in": "r²SCAN+rVV10", "starting_structure": "a calculated one from the Open Quantum Materials Database"}, "values": {"electron_frohlich_coupling": 2.4, "electron_polaron_binding_meV": 91, "electron_polaron_mass_m_e": 2.1, "hole_frohlich_coupling": 2.48, "hole_polaron_binding_meV": 93, "hole_polaron_mass_m_e": 2.3, "mean_longitudinal_polar_phonon_meV": 37}, "ground_state": {"method": "r²SCAN+rVV10", "program": "dft", "energy_above_hull_meV_per_atom": 18, "magnetic_order": "none"}, "notes_on_the_results": {"notes": ["ε∞ is 5.54 and ε₀ is 12.8, and 1/ε∞ − 1/ε₀, as a mean over directions, is 0.102. The longitudinal polar modes that screen most lie between 21 and 56 meV.", "Electrons, at the zone-boundary point k = (0, 1, 0): the conductivity mass is 1.1, and α uses ⟨√m⟩² = 1.5. Summed over the polar modes, α is 2.40, and with a mean phonon of 37 meV the length √(ħ/2mω) is 8.4 Å. The polaron is bound by 91.1 meV, and its mass is 2.1. With the band's anisotropy, the coupling adds to the polaron's mass, to first order, as α = 3.23 would in a round band. By direction and band, the masses run from about 0.48 to 5.1 or more, so one mass stands for them only roughly.", "Holes, at the zone-boundary point k = (0, 1, 0): the conductivity mass is 1.2, and α uses ⟨√m⟩² = 1.5. Summed over the polar modes, α is 2.48, and with a mean phonon of 36 meV the length √(ħ/2mω) is 8.3 Å. The polaron is bound by 93.1 meV, and its mass is 2.3. With the band's anisotropy, the coupling adds to the polaron's mass, to first order, as α = 3.41 would in a round band. By direction and band, the masses run from about 0.44 to 4.1 or more, so one mass stands for them only roughly.", "Each band within 0.12 eV of an edge is calculated out to 0.4 Å⁻¹ from it, and interpolated smoothly between the calculated directions. The conductivity mass is from the carriers' mean squared speed in those bands, by Boltzmann's weights. Their kT is set to two fifths of the phonons' energy, so that a parabolic band's current would be carried at that energy.", "For the coupling and the range of masses, a band is taken as a parabola in each direction, which understates α and the polaron's mass where it flattens further out. Where it doesn't reach the phonons' energy, the parabola is fitted where it comes nearest to that, and is rough. In the coupling, a split-off band counts by its Boltzmann factor at 300 K, or is left out if it's over 0.04 eV away and flat in some direction. A polaron's mass is the conductivity mass times the factor that Feynman's whole solution gives for the ellipsoid that best fits its band."]}, "run_times": {"this_property": ["r²SCAN+rVV10 finite-difference Γ-point phonons with their ground state (20 atoms, 32 k-points): 3.1 min on 16 vCPUs (AMD EPYC).", "r²SCAN DFPT permittivity and Born charges with their ground state (20 atoms, 32 k-points, further k-points of its own for the field's response): 90 s on 4 vCPUs (Intel Xeon 6975P-C).", "r²SCAN+rVV10 single point with band energies (20 atoms, 16 k-points, bands at 56 k-points): 22 s on 16 vCPUs (AMD EPYC).", "Together these used 62 vCPU-minutes."]}}